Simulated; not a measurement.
{"formula": "C8H14CoO12", "space_group": "P-1", "property": "effective masses", "method": {"name": "r²SCAN+U+rVV10 without spin–orbit coupling or phonons, as the bare bands' conductivity masses, averaged over each edge's carriers at 300 K", "program": "The DFT code and BoltzTraP2 26.3.1"}, "notes": ["A carrier's mass is the harmonic mean over directions.", "The distance to the next band is the least at one k-point, among the states within 0.1 eV of the edge.", "A density-of-states mass is that of one band with both spins which would hold as many carriers.", "The moments are held in their order, which a real crystal may have lost at 300 K. Another order, even of nearly the same energy, can halve or double a heavy mass.", "Values are capped at 50 mₑ. A heavier mass is only rough, and the interpolation's noise can make it far too light.", "These masses can depend strongly on the U, and with the same U two codes differed by a quarter in one of our tests. Real carriers in such a crystal may hop as small polarons, which are left out.", "Coordinates of k are in the reciprocal axes of the conventional cell.", "The remaining notes are on the crystal's structure and ground state.", "In our tests on oxides, the gap in r²SCAN with a U missed measured ones by 0.5 eV on average, and was about as often too wide as too narrow.", "r²SCAN+U+rVV10 can choose the wrong magnetic order, or give one to a crystal that really has none."], "caution": "Some of these results are doubtful; see the notes after them.", "values": {"electron_mass_mₑ": 3.8, "electron_masses_by_direction_mₑ": {"at 10° from b": 2.2, "at 10° from a": 3.2, "at 2° from the normal to the ab plane": 38}, "electron_density_of_states_mass_mₑ": 3.9, "effective_density_of_conduction_states_at_300_K_per_cm3": 2e+20, "conduction_bottom_at": "Γ", "distance_to_the_next_conduction_band_of_its_spin_eV": 0.39, "distance_to_the_conduction_bottom_of_the_other_spin_eV": 0.01, "hole_mass_mₑ": 20, "hole_masses_by_direction_mₑ": {"at 11° from [10−1]": 11, "at 25° from [101]": 20, "at 9° from the normal to the ac plane": "over 50"}, "hole_density_of_states_mass_mₑ": 7.6, "effective_density_of_valence_states_at_300_K_per_cm3": 5.2e+20, "valence_top_at": "zone-boundary point k = (0.5, −0.5, 0)", "distance_to_the_next_valence_band_of_its_spin_eV": 0.21, "distance_to_the_valence_top_of_the_other_spin_eV": 0.37}, "structure": {"cell": {"a": 5.053, "b": 7.164, "c": 9.045, "alpha": 107.29, "beta": 106.59, "gamma": 90.17}, "sites": [["Co", "1a", 0, 0, 0], ["H", "2i", 0.2069, 0.7484, 0.2969], ["H", "2i", 0.2127, 0.3475, 0.013], ["H", "2i", 0.2887, 0.3867, 0.5394], ["H", "2i", 0.3382, 0.7353, 0.0303], ["H", "2i", 0.3216, 0.3247, 0.1881], ["H", "2i", 0.3542, 0.9151, 0.5763], ["H", "2i", 0.5182, 0.9321, 0.1379], ["C", "2i", 0.0223, 0.8256, 0.654], ["C", "2i", 0.0774, 0.7252, 0.3683], ["C", "2i", 0.1596, 0.8221, 0.528], ["C", "2i", 0.1696, 0.4151, 0.7328], ["O", "2i", 0.1429, 0.9391, 0.7947], ["O", "2i", 0.2018, 0.486, 0.8799], ["O", "2i", 0.2031, 0.2786, 0.3808], ["O", "2i", 0.2536, 0.2526, 0.0732], ["O", "2i", 0.3369, 0.86, 0.1123], ["O", "2i", 0.3456, 0.465, 0.6671]], "relaxed_in": "r²SCAN+U+rVV10 (U = 2.3 eV on Co)", "starting_structure": "a measured one from the Crystallography Open Database"}, "ground_state": {"method": "r²SCAN+U+rVV10", "program": "dft", "energy_above_hull_meV_per_atom": 120, "magnetic_order": "ferromagnetic", "kind_of_order_is_decided_in_this_method": false}, "notes_on_the_results": {"notes": ["Holes, whose edge lies at the zone-boundary point k = (0.5, −0.5, 0): 10.6 mₑ at 11° from [10−1], 20.5 at 25° from [101] and 100 at 9° from the normal to the ac plane, with a harmonic mean of 19.6. Their density-of-states mass, that of one band with both spins which would hold as many carriers as all their valleys do, is 7.57 mₑ. At the edge's own wavevector, the next band of its spin lies 0.41 eV lower. Among the states within 0.1 eV of the edge, that vertical distance falls to about 0.21 eV. The other spin's edge lies about 0.37 eV lower.", "HSE06 puts the valence top at zone-boundary point k = (0, 0.5, 0), so the holes' masses may differ from these.", "The remaining notes are on the crystal's structure and ground state.", "Its volume ends 7% smaller than in the measured structure from which it began. The calculation leaves out thermal and zero-point expansion.", "The magnetic order is undecided, since the lowest states are too close to rank with confidence."], "on_the_method": {"known_error": "We have no test on magnets or on crystals of molecules or on bands as narrow as its electrons' and holes', whose masses depend strongly on the functional and the U, and whose real carriers often hop as small polarons."}}, "run_times": {"this_property": ["r²SCAN+U+rVV10 single point with band energies, 4 runs (35 atoms, 160 k-points, spin-polarised): from 39 s (bands at 101 k-points) to 59 s (bands at 320 k-points) on 16 vCPUs (AMD EPYC), summing to 3.3 min.", "BoltzTraP2, band interpolation and Boltzmann transport (35 atoms, 7 bands, 362 irreducible k-points): 4 s on 4 vCPUs (AMD EPYC).", "Together these used 53 vCPU-minutes."]}}